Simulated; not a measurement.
{"formula": "Rh2CuSn2", "space_group": "Pmma", "property": "Bader charges", "method": {"name": "r²SCAN, with Bader's analysis of the density", "program": "our DFT code", "known_error": "In our tests on over 100 crystals, our DFT code's and VASP's mean charges of an element differed by 0.01 e in the median, and by about 0.3 e at most, in perchlorates, where our DFT code's match a calculation with all the electrons."}, "notes": ["Sites are numbered by element in the order of the structure's list, and are given only where an element's atoms differ by 0.05 e or more.", "A Bader charge is not an oxidation state: in a salt it's usually smaller, and in an alloy it also counts how the atoms share the space.", "Our own script averages the atoms' charges, and gives any maximum of the density on a bond between two like atoms of a non-metal or metalloid to those atoms.", "Electrons between the atoms, as in an electride, count as an atom's unless the density has a maximum there.", "The values leave out spin–orbit coupling."], "values": {"mean_charges_e": {"Rh": -0.64, "Cu": 0.02, "Sn": 0.63}, "charges_of_unlike_sites_e": {"Sn1": 0.59, "Sn2": 0.67}, "mean_basin_volumes_Å3": {"Rh": 17.5, "Cu": 13.7, "Sn": 18.6}}, "structure": {"cell": {"a": 5.5, "b": 4.142, "c": 7.527}, "sites": [["Rh", "2a", 0, 0, 0], ["Rh", "2e", 0.25, 0, 0.354], ["Cu", "2d", 0, 0.5, 0.5], ["Sn", "2e", 0.25, 0, 0.6975], ["Sn", "2f", 0.25, 0.5, 0.133]], "relaxed_in": "r²SCAN", "starting_structure": "a calculated one, made by putting other elements into a structure from the Materials Project or the Crystallography Open Database and relaxing it with the learned potential PET-OMat"}, "ground_state": {"method": "r²SCAN", "program": "our DFT code", "energy_above_hull_meV_per_atom": 31, "magnetic_order": "none"}, "run_times": {"this_property": ["Our DFT code, r²SCAN single point with Bader charges (10 atoms, 540 k-points): 50 s on 4 vCPUs (AMD EPYC)."]}}